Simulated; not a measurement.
{"step": "Ti(Cp)* → Ti(cyclo[CCHCHCHCH])* + H*", "abbreviations": {"Cp": "cyclopentadienyl, C5H5"}, "face": "C54-TiSi₂(111)", "about": "Part of a network of reactions for the thermal atomic layer deposition of TiSi2 on itself. The slab was cut from the crystal at rev-vdW-DF2's lattice (a = 4.805, b = 8.267, c = 8.541 Å), and is 6.9 Å thick, with its lowest 42% of atoms held and Si outermost. In rev-vdW-DF2 it had the lowest surface energy of 26 endings of 9 low-index faces that aren't polar, each in its smallest cell, at chemical potentials midway between those of the film's equilibria with its two neighbouring solids. In rev-vdW-DF2's tests of this slab with Cl, CO and an adatom, a finer k-mesh than the energies' moved an energy of adsorption by up to 0.01 eV (1.1%), a wider cell (where the site was the same) by 0.006 eV (0.5%), and more held layers by 0.04 eV (3.5%), where the percentages are of those energies' mean size. The film is taken to be this form of the crystal, though it may grow in another, or be amorphous.", "method": "Plane-wave PAW DFT in our DFT code. rev-vdW-DF2 made the structures and vibrations, from starts that learned potentials proposed, and r²SCAN+rVV10, optB88-vdW and RPBE are single points on those structures. optB88-vdW is close kin to rev-vdW-DF2, so their agreement shows little, and RPBE has no dispersion, so it binds large fragments too weakly. A star marks what is adsorbed. Each fragment is alone in its cell on a clean face, where a film that grows is crowded and rough. Energies are electronic, with no zero-point energy unless they say so. The slab is Ti24Si48, with its lowest 30 atoms held, in a cell of 1.36 nm² by 25 Å, with a dipole correction. Its k-mesh is 2×2 shifted for structures and 3×3 for energies, which are extrapolated from a Gaussian smearing of 0.2 eV. Each energy had a search for lower electronic states. rev-vdW-DF2's also tested for a magnet, and the other methods have spin only where it found one. Wavenumbers are with the slab held still, so by the reduced mass the stretch of a bond to one of its atoms is too low, by up to about half where that atom is much the lighter. Reactants and products are each at their lowest found, and apart, from runs that aren't among those timed here. Atoms count as bonded within 1.22 times the sum of their covalent radii plus 0.1 Å, and hollows of different stacking aren't told apart.", "search": "The learned potential PET-MAD began 18 scans and 40 guesses with the bonds half made, and refined the lowest, which it also tried at 24 other places. Another learned potential climbed from 32 copies of the lowest tops. DFT tried 2 of the lowest paths, and a lower one may exist. Moves between sites and conformers are taken to be faster than the step. One calculator jumped between all these structures, which is the likely cause of any warning on its trajectory's energy.", "known_errors": ["Against 15 barriers of small molecules on Ru, Rh, Ir and NiAl, derived from measurements (three are those of functionals that match molecular beams, one of them RPBE), the mean absolute error was 0.41 eV (46% of the mean size) in rev-vdW-DF2, 0.50 (55%) in r²SCAN+rVV10, 0.35 (39%) in optB88-vdW and 0.16 (18%) in RPBE. On average rev-vdW-DF2 put the 7 from the gas 0.56 eV (77%) too low, the 5 splittings on the surface 0.29 eV (31%) too low and the 3 recombinations 0.28 eV (22%) too high. In rev-vdW-DF2, 29 differences between them of over 0.2 eV (0.87 on average) were 58% off, and 86% had the right sign. So rev-vdW-DF2 missed our pass mark (0.2 eV and 25%, with differences under 50% off and 85% right in sign). RPBE met it. Trends between faces are barely tested. No measured case had a halogen, a precursor or a large ligand, or was on Mo or a silicide.", "In all 26 whole reactions that were checked against tabulated enthalpies (of metal halides, carbonyls and RuO₄), all four methods put the way from the gaseous precursor to the film too far uphill, by a mean 1.6 to 1.9 eV a molecule (47% to 57% of the mean size). Their spread doesn't show this error, and how it's shared among the steps is unknown.", "A random 162 steps were searched again on PET-MAD alone, about three times as hard and from another seed. In rev-vdW-DF2 its top was over 0.1 eV lower (about 14% of a typical barrier) in 24, and that much higher in 11. Only 10 of the lower ones were converged saddles that lead to the products, and those were at most 0.5 eV lower.", "As a test of the program alone, VASP made r²SCAN+rVV10 single points on the same structures for 1099 steps of smaller fragments without spin. Its barriers differed from our DFT code's by a mean 0.004 eV (0.6% of their mean size), and by at most 0.03."], "outcome": "The top is a saddle that was converged on DFT's forces, with a negative curvature along its mode. DFT relaxations from its two sides gave the structures before and after it. Those could stop at 0.05 eV/Å, so either may be a shelf and no true minimum.", "top_above_the_reactants_eV": {"rev-vdW-DF2": 1.84, "r²SCAN+rVV10": 1.97, "optB88-vdW": 1.94, "RPBE": 2.12, "range": "0.28 eV, 14% of their mean size (0.13 eV without RPBE)"}, "reaction_energy_eV": {"rev-vdW-DF2": 0.59, "r²SCAN+rVV10": 0.62, "optB88-vdW": 0.61, "RPBE": 0.75, "range": "0.16 eV, 25% of their mean size (0.03 eV without RPBE)", "signs": "agree"}, "rates": {"about": "By transition-state theory, at kT/h over the highest in free energy of the top and the two sides, with no tunnelling, diffusion or count of equivalent paths. Where two fragments meet, a constant is per site, and is to be multiplied by both coverages. The adsorbate's atoms vibrate harmonically on a rigid slab, with imaginary modes and those under 50 cm⁻¹ raised to that, which understates the entropy of what is loosely bound.", "°C": [200, 300, 400], "forward": {"rev-vdW-DF2_zero_point_change_to_the_top_eV": -0.18, "rev-vdW-DF2_prefactor_over_the_top_at_300_°C_per_s": "1.1e+12", "log10_rate_constant_per_s": {"rev-vdW-DF2": [-5.7, -2.6, -0.4], "r²SCAN+rVV10": [-7.1, -3.7, -1.3], "optB88-vdW": [-6.8, -3.4, -1.1], "RPBE": [-8.7, -5.1, -2.5], "range": [3.0, 2.5, 2.1], "range_without_RPBE": [1.4, 1.1, 0.9]}}, "backward": {"rev-vdW-DF2_zero_point_change_to_the_top_eV": -0.05, "rev-vdW-DF2_prefactor_over_the_top_at_300_°C_per_s": "8.4e+12", "log10_rate_constant_per_s": {"rev-vdW-DF2": [0.1, 2.4, 4.0], "r²SCAN+rVV10": [-0.9, 1.5, 3.3], "optB88-vdW": [-0.7, 1.7, 3.4], "RPBE": [-1.2, 1.3, 3.1], "range": [1.3, 1.1, 0.9], "range_without_RPBE": [1.0, 0.9, 0.7]}}}, "in_rev-vdW-DF2": {"apart": {"Ti(Cp)*": "Ti to 4 Si and 1 Ti", "Ti(cyclo[CCHCHCHCH])*": "Ti to 4 Si and 2 Ti; C to 1 Si", "H*": "H to 1 Si and 1 Ti"}, "along_the_path": {"before": {"eV_against_the_top_on_the_structures_mesh": -1.85, "parting_C6–H7_Å": 1.09, "bonded": "Ti to 4 Si and 1 Ti"}, "top": {"eV_against_the_top_on_the_structures_mesh": 0.0, "parting_C6–H7_Å": 1.91, "bonded": "Ti to 4 Si and 2 Ti; C to 1 Ti; H to 1 Si and 1 Ti"}, "after": {"eV_against_the_top_on_the_structures_mesh": -0.08, "parting_C6–H7_Å": 2.67, "bonded": "Ti to 4 Si and 2 Ti; C to 1 Ti; H to 1 Si and 1 Ti"}}, "at_the_top": {"bonds_to_the_slab_Å": {"Ti1–Si(s)": [2.61, 2.75, 2.76, 2.78], "Ti1–Ti(s)": [2.73, 3.21], "C6–Ti(s)": [2.34], "H7–Si(s)": [1.64], "H7–Ti(s)": [1.92]}, "own_bonds_Å": {"Ti1–C2": 2.39, "Ti1–C4": 2.32, "C2–C4": 1.42, "Ti1–C6": 2.23, "C4–C6": 1.45, "Ti1–C8": 2.34, "C6–C8": 1.44, "Ti1–C10": 2.41, "C2–C10": 1.42, "C8–C10": 1.42}, "bader_charge_e": -0.12, "bader_charges_e": {"Ti1": 1.24, "C2": -0.15, "C4": -0.19, "C6": -0.44, "C8": -0.16, "C10": -0.14}, "work_function_eV": {"clean": 4.68, "with_it": 4.23}, "d_band_centre_of_the_bonded_atoms_when_clean_eV": 1.08, "largest_move_of_a_slab_atom_Å": 0.29, "wavenumbers_cm-1": "159i 88 110 148 170 186 214 308 325 417 580 632 776 797 809 828 857 879 990 1022 1043 1076 1094 1153 1203 1266 1321 1379 1394 3082 3101 3122 3135", "structure_Å": "Ti1 0.00 0.00 0.80; C2 -0.59 0.31 3.10; H3 -0.10 1.03 3.76; C4 -1.71 0.56 2.26; H5 -2.29 1.49 2.28; C6 -2.03 -0.62 1.49; H7 -3.69 -1.26 0.81; C8 -1.15 -1.64 2.02; H9 -1.16 -2.69 1.73; C10 -0.24 -1.06 2.95; H11 0.55 -1.58 3.48; Ti(s) 0.15 0.11 -1.93; Ti(s) -2.76 -0.58 -0.73; Si(s) -0.78 -2.12 -0.82; Si(s) 1.87 1.63 -0.39; Si(s) 1.46 -2.23 0.08; Si(s) -1.68 1.78 -0.08; Si(s) -4.47 -2.44 -0.01"}}, "run_times": ["a search for a fragment's poses with the learned potential PET-MAD (83 atoms): 518 s on 16 vCPUs (AMD EPYC).", "a search for a step's saddles with the learned potential PET-MAD (83 atoms): 865 s on 16 vCPUs (AMD EPYC).", "rev-vdW-DF2 search for a saddle and its ends in our DFT code, with the learned potential PET-MAD choosing the steps (83 atoms): 455 s on 16 vCPUs (AMD EPYC).", "rev-vdW-DF2 relaxation of a slab in our DFT code (72 atoms): 25 s on 16 vCPUs (AMD EPYC).", "rev-vdW-DF2 single point on a slab in our DFT code, with a search for lower electronic states, 3 runs (72 to 83 atoms): 14 to 434 s each on 16 vCPUs (AMD EPYC).", "r²SCAN+rVV10 single point on a slab in our DFT code, with a search for lower electronic states, 2 runs (72 to 83 atoms): 85 to 111 s each on 16 vCPUs (AMD EPYC).", "optB88-vdW single point on a slab in our DFT code, with a search for lower electronic states, 2 runs (72 to 83 atoms): 27 to 42 s each on 16 vCPUs (AMD EPYC).", "RPBE single point on a slab in our DFT code, with a search for lower electronic states, 2 runs (72 to 83 atoms): 19 to 37 s each on 16 vCPUs (AMD EPYC).", "searches for saddles and their ends with a learned potential, and not DFT (83 atoms): 19 s on one shared H100.", "rev-vdW-DF2 force constants of an adsorbate by finite differences in our DFT code, 2 runs (83 atoms): 375 to 419 s each on 16 vCPUs (AMD EPYC)."]}